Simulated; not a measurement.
{"material": "amorphous SiO₂/largely crystalline HfO₂ with an oxide layer of 75% Al and 25% Sc", "family": "dipole layers between amorphous silica and largely crystalline hafnia", "design": {"dopant": "Sc", "codopant": "Al", "share": 75}, "added_cations_1e14_per_cm2": {"Al": 5.44, "Sc": 1.81}, "method": "Learned potentials made this structure. NEP89 quenched the two films, and PET-MAD relaxed them, and then, with every mass set to 25 u, melted the middle of the stack at 5000 K, held it at 3200 K for 4.5 ps, cooled it to 1400 K in 9 ps and then to 100 K, and relaxed it. r²SCAN at 500 eV (PAW, Γ point, dipole correction) then relaxed it for up to 12 steps, towards 0.12 eV/Å. Atoms tagged 0 stayed where the potentials put them, and those tagged 2 moved as one body. The undoped stacks' and crystalline oxides' values were calculated beforehand in the DFT code, with the same PAW files. A threshold shift is the vacuum step of a blank, which is the same stack with a layer of HfO₂, less this stack's.", "check_against_measurements": "This method missed its check: for six elements, differences between mean shifts were 0.32 V off, where 0.25 was allowed and predicting no change gives 0.44. That supports a large change's direction, and not its size. The other quantities are unchecked. Measured with Al alone, in other stacks: +40 mV for each 10¹⁴/cm² (Suarez-Segovia et al., IEEE Electron Device Letters), and +0.12 V for 0.56 nm of its oxide (Zheng et al., IEEE Transactions on Electron Devices, 2022). Measured with Sc alone, in other stacks: −0.05 V for a whole film of its oxide, with fixed charge taken out (Adachi et al., ECS Transactions 11(4), 157, 2007).", "limits": "There is no silicon channel, gate metal or fixed charge, and the layer was put at the interface by hand. The potentials have no explicit long-range electrostatics. PET-MAD's energies favour large dipoles more than r²SCAN's do, so it probably exaggerates differences between layers. The slab's free faces can set its gap. The melt's height is fixed by an assumed volume for each oxide, which the added thickness mostly repeats.", "note": "This is one small glass. Its step scatters from glass to glass by 0.6 to 1.2 V, depending on the layer, so only the mean of many is a prediction. A state's shares are as the DFT code divides it among the atoms, and another division would give other shares.", "zero_of_the_shifts": "The blank only adds HfO₂ to HfO₂, which should shift nothing, yet its vacuum step lies 0.26 ± 0.05 V from that of the stack with no layer, for an unknown cause. So the zero of these shifts is unsure by about that much, and those from the blank were mostly more negative than the measured ones.", "threshold_shift_of_all_cells_V": {"mean": 0.098, "standard_error": 0.076, "cells": 128, "mean_from_the_stack_with_no_layer": 0.363}, "r2SCAN": {"vacuum_step_hafnia_less_silica_eV": -0.516, "slab_gap_eV": 4.163, "highest_filled_state_shares": {"O": 0.96, "Si": 0.0, "Hf": 0.04, "Al": 0.0, "Sc": 0.0}, "lowest_empty_state_shares": {"O": 0.46, "Si": 0.08, "Hf": 0.09, "Al": 0.01, "Sc": 0.36}, "threshold_shift_V": -0.977, "largest_force_left_eV_per_angstrom": 0.071, "dopants": {"Al": {"effective_coordination_number": 3.95, "oxygen_bond_angstrom": 1.747, "share_of_its_oxygens_on_Si": 0.41, "share_of_its_oxygens_on_Hf": 0.68}, "Sc": {"effective_coordination_number": 3.56, "oxygen_bond_angstrom": 1.963, "share_of_its_oxygens_on_Si": 0.38, "share_of_its_oxygens_on_Hf": 0.5}}, "Si_O_Si_bridges": 43, "oxygens_on_one_Si": 10, "O_O_bonds": 0}, "HSE06_on_that_structure": {"vacuum_step_hafnia_less_silica_eV": -0.551, "slab_gap_eV": 5.236}, "structure_from_the_learned_potentials": {"cell_angstrom": [10.5, 10.5, 29.0], "elements": "O Si Si O O Si Si O O Si O O Si O O O O O Si O O O O O O O O O Si O O Si O O O Si Si O O O Si O O O Si O O Si O O Si Si Si O Si O O O O Si O O Si Si Si O Si Si O O O O Hf Hf O Hf Hf O O O Hf Hf O O O O O O O O O O Hf O O O Hf Hf Hf O O O O O O Hf O Hf O O O O O O O O O Hf Hf Hf O O O Hf O O O Hf O O Hf Hf Hf O O Hf O O Hf O O Hf O Hf O O Al O O O Al O Al O Al Sc Al O O O Sc O Al O", "tags": "10001011111010010011000010101010111011110000100001011100011010100010011012111211221212221212222112122111222112121122222121111112121121222211112211111111111111111111", "positions_angstrom": [[10.26, 0.157, 10.097], [2.773, 7.508, 6.334], [5.548, 6.995, 7.138], [3.584, 1.217, 8.079], [2.385, 1.839, 10.29], [3.217, 6.475, 8.844], [10.281, 5.011, 10.87], [2.881, 3.929, 15.376], [4.007, 10.257, 10.36], [4.53, 9.696, 11.809], [8.134, 2.406, 9.726], [2.497, 7.604, 7.933], [3.537, 0.318, 14.433], [8.548, 8.969, 6.176], [0.393, 4.509, 6.913], [10.449, 9.247, 12.338], [6.854, 7.806, 7.65], [10.115, 5.268, 9.276], [3.75, 1.216, 9.675], [4.365, 4.371, 10.988], [9.142, 8.653, 8.746], [6.147, 5.694, 6.376], [2.276, 0.732, 5.947], [8.913, 0.657, 7.713], [1.02, 3.985, 11.088], [10.33, 0.14, 5.569], [0.538, 1.5, 12.169], [8.212, 4.478, 7.62], [10.124, 0.21, 11.718], [4.796, 1.503, 5.797], [9.032, 4.189, 11.502], [2.027, 4.667, 6.866], [3.014, 6.591, 10.395], [8.552, 0.371, 12.077], [7.563, 8.398, 11.325], [0.05, 9.358, 9.167], [5.369, 3.741, 9.84], [3.465, 10.15, 12.95], [5.986, 10.349, 12.109], [1.922, 7.761, 12.602], [6.69, 4.342, 7.077], [7.545, 0.778, 5.453], [4.416, 7.71, 6.182], [2.776, 3.269, 6.457], [7.389, 9.995, 11.331], [5.593, 3.934, 8.219], [2.401, 5.958, 5.898], [9.656, 5.201, 7.728], [9.346, 6.672, 7.117], [6.965, 2.553, 12.217], [8.824, 0.057, 6.181], [1.63, 2.552, 11.528], [0.642, 7.914, 11.678], [0.864, 8.33, 10.107], [1.202, 10.078, 6.274], [2.55, 5.073, 8.354], [4.798, 6.534, 8.498], [10.372, 6.454, 11.611], [5.032, 2.167, 10.025], [6.364, 1.635, 6.21], [6.744, 4.457, 10.424], [6.475, 1.238, 7.792], [7.767, 3.299, 11.072], [3.366, 1.736, 6.564], [7.773, 1.135, 8.775], [0.888, 9.844, 7.864], [3.942, 4.12, 12.574], [8.456, 7.984, 7.442], [6.737, 3.186, 5.965], [2.782, 2.964, 12.618], [7.306, 10.471, 9.791], [1.851, 8.677, 5.681], [4.507, 3.355, 19.348], [4.61, 2.214, 23.121], [5.84, 9.479, 17.326], [8.294, 3.054, 19.487], [1.932, 5.869, 17.856], [2.859, 1.066, 23.546], [10.013, 1.928, 19.306], [1.286, 3.771, 17.586], [2.857, 10.132, 22.018], [6.363, 10.13, 22.016], [5.543, 7.113, 18.097], [4.61, 3.467, 21.54], [2.744, 4.749, 19.652], [6.362, 8.757, 23.486], [9.86, 8.756, 23.498], [8.121, 8.719, 21.535], [4.874, 1.158, 14.488], [2.858, 6.318, 23.547], [6.326, 2.313, 19.561], [4.61, 0.742, 21.731], [9.858, 4.876, 22.022], [8.11, 5.995, 21.727], [6.361, 1.065, 23.545], [1.655, 0.59, 17.664], [9.473, 7.63, 16.81], [4.61, 7.465, 23.118], [1.252, 2.915, 15.733], [1.102, 8.719, 21.535], [8.112, 3.469, 21.538], [10.323, 9.796, 19.659], [6.471, 10.079, 19.806], [6.946, 6.092, 13.02], [1.109, 0.746, 21.729], [2.856, 4.878, 22.025], [4.608, 5.992, 21.732], [1.021, 3.278, 19.517], [8.196, 4.042, 17.742], [6.361, 3.507, 23.493], [6.31, 4.758, 19.793], [8.112, 0.746, 21.726], [4.725, 8.053, 11.842], [3.32, 6.44, 16.562], [1.109, 3.467, 21.542], [2.856, 8.758, 23.486], [6.36, 6.317, 23.545], [8.112, 2.212, 23.12], [6.36, 4.879, 22.022], [6.64, 5.392, 17.906], [4.611, 8.717, 21.535], [8.319, 7.343, 15.327], [4.378, 1.481, 18.093], [4.468, 5.052, 15.488], [1.615, 7.481, 18.858], [8.061, 1.49, 17.784], [9.862, 4.447, 19.921], [8.111, 7.465, 23.118], [8.447, 9.305, 17.762], [9.856, 3.504, 23.496], [9.857, 0.277, 17.952], [6.228, 0.758, 18.224], [1.106, 7.466, 23.119], [2.755, 2.212, 19.792], [9.857, 6.313, 23.547], [9.86, 10.127, 22.02], [9.86, 1.062, 23.547], [1.107, 5.993, 21.731], [6.94, 8.408, 18.753], [8.144, 6.814, 18.237], [5.064, 3.725, 13.699], [8.671, 2.905, 16.088], [2.86, 3.507, 23.497], [1.109, 2.212, 23.124], [3.298, 9.604, 15.615], [6.613, 5.072, 15.802], [6.107, 2.246, 13.747], [3.6, 5.604, 13.13], [0.224, 9.298, 16.501], [7.298, 2.229, 14.99], [2.929, 0.772, 18.834], [5.312, 7.071, 15.046], [1.306, 8.869, 19.783], [2.081, 1.038, 14.904], [3.301, 6.96, 12.047], [4.557, 8.099, 16.49], [1.654, 10.229, 16.129], [0.312, 6.224, 16.831], [10.151, 3.773, 15.073], [4.829, 4.312, 17.534], [6.523, 6.792, 11.403], [10.19, 1.562, 16.334], [6.978, 6.465, 14.698], [2.749, 9.896, 19.859]]}, "structure_after_r2SCAN": {"cell_angstrom": [10.5, 10.5, 29.0], "elements": "O Si Si O O Si Si O O Si O O Si O O O O O Si O O O O O O O O O Si O O Si O O O Si Si O O O Si O O O Si O O Si O O Si Si Si O Si O O O O Si O O Si Si Si O Si Si O O O O Hf Hf O Hf Hf O O O Hf Hf O O O O O O O O O O Hf O O O Hf Hf Hf O O O O O O Hf O Hf O O O O O O O O O Hf Hf Hf O O O Hf O O O Hf O O Hf Hf Hf O O Hf O O Hf O O Hf O Hf O O Al O O O Al O Al O Al Sc Al O O O Sc O Al O", "tags": "10001011111010010011000010101010111011110000100001011100011010100010011012111211221212221212222112122111222112121122222121111112121121222211112211111111111111111111", "positions_angstrom": [[10.301, 0.163, 10.096], [2.773, 7.508, 6.334], [5.548, 6.995, 7.138], [3.584, 1.217, 8.079], [2.493, 1.815, 10.337], [3.217, 6.475, 8.844], [10.357, 5.02, 10.86], [3.237, 4.041, 15.219], [4.142, 10.227, 10.245], [4.666, 9.678, 11.689], [8.206, 2.439, 9.636], [2.497, 7.604, 7.933], [3.79, 0.376, 14.259], [8.548, 8.969, 6.176], [0.393, 4.509, 6.913], [10.572, 9.268, 12.338], [6.854, 7.806, 7.65], [10.115, 5.268, 9.276], [3.831, 1.211, 9.659], [4.382, 4.37, 10.913], [9.142, 8.653, 8.746], [6.147, 5.694, 6.376], [2.276, 0.732, 5.947], [8.913, 0.657, 7.713], [1.09, 3.979, 11.012], [10.33, 0.14, 5.569], [0.617, 1.527, 12.156], [8.212, 4.478, 7.62], [10.218, 0.222, 11.722], [4.796, 1.503, 5.797], [9.109, 4.192, 11.471], [2.027, 4.667, 6.866], [2.995, 6.58, 10.387], [8.65, 0.354, 12.094], [7.731, 8.39, 11.256], [0.05, 9.358, 9.167], [5.418, 3.731, 9.83], [3.609, 10.173, 12.807], [6.104, 10.291, 12.071], [2.03, 7.787, 12.575], [6.69, 4.342, 7.077], [7.545, 0.778, 5.453], [4.416, 7.71, 6.182], [2.776, 3.269, 6.457], [7.513, 9.976, 11.323], [5.593, 3.934, 8.219], [2.401, 5.958, 5.898], [9.656, 5.201, 7.728], [9.346, 6.672, 7.117], [7.086, 2.501, 12.076], [8.824, 0.057, 6.181], [1.708, 2.579, 11.519], [0.73, 7.92, 11.672], [0.877, 8.325, 10.089], [1.202, 10.078, 6.274], [2.55, 5.073, 8.354], [4.798, 6.534, 8.498], [10.481, 6.446, 11.621], [5.114, 2.152, 10.017], [6.364, 1.635, 6.21], [6.799, 4.468, 10.37], [6.475, 1.238, 7.792], [7.86, 3.325, 10.982], [3.366, 1.736, 6.564], [7.773, 1.135, 8.775], [0.888, 9.844, 7.864], [4.044, 4.161, 12.524], [8.456, 7.984, 7.442], [6.737, 3.186, 5.965], [2.828, 3.059, 12.624], [7.354, 10.489, 9.802], [1.851, 8.677, 5.681], [4.897, 3.477, 19.044], [5.059, 2.37, 22.788], [6.172, 9.604, 17.079], [8.676, 3.225, 19.176], [2.24, 5.995, 17.571], [3.308, 1.222, 23.212], [10.376, 2.055, 19.057], [1.564, 3.908, 17.279], [3.306, 10.288, 21.685], [6.812, 10.286, 21.683], [5.908, 7.227, 17.859], [5.059, 3.623, 21.206], [3.136, 4.877, 19.314], [6.811, 8.914, 23.153], [10.309, 8.912, 23.164], [8.57, 8.875, 21.201], [5.128, 1.197, 14.301], [3.307, 6.474, 23.213], [6.711, 2.446, 19.233], [5.059, 0.899, 21.397], [10.306, 5.033, 21.689], [8.558, 6.151, 21.393], [6.81, 1.221, 23.211], [1.991, 0.772, 17.414], [9.788, 7.805, 16.483], [5.058, 7.621, 22.785], [1.568, 3.053, 15.428], [1.551, 8.875, 21.201], [8.561, 3.625, 21.204], [10.73, 9.928, 19.355], [6.881, 10.266, 19.493], [7.117, 6.087, 12.81], [1.558, 0.902, 21.396], [3.305, 5.034, 21.691], [5.057, 6.148, 21.398], [1.41, 3.366, 19.204], [8.619, 4.211, 17.419], [6.81, 3.663, 23.159], [6.816, 4.878, 19.482], [8.561, 0.902, 21.393], [4.834, 8.039, 11.69], [3.648, 6.563, 16.311], [1.558, 3.624, 21.209], [3.304, 8.914, 23.153], [6.809, 6.473, 23.212], [8.561, 2.369, 22.786], [6.809, 5.035, 21.688], [7.052, 5.546, 17.61], [5.06, 8.873, 21.201], [8.656, 7.495, 14.981], [4.77, 1.628, 17.749], [4.807, 5.186, 15.302], [2.045, 7.64, 18.538], [8.452, 1.668, 17.5], [10.306, 4.596, 19.588], [8.56, 7.621, 22.784], [8.766, 9.482, 17.478], [10.304, 3.661, 23.163], [10.189, 0.434, 17.691], [6.624, 0.913, 17.888], [1.555, 7.622, 22.786], [3.175, 2.338, 19.484], [10.306, 6.469, 23.213], [10.309, 10.283, 21.686], [10.308, 1.218, 23.214], [1.556, 6.15, 21.397], [7.287, 8.56, 18.494], [8.506, 6.992, 17.917], [5.264, 3.77, 13.522], [9.012, 3.052, 15.787], [3.308, 3.664, 23.164], [1.558, 2.368, 22.791], [3.573, 9.705, 15.455], [6.976, 5.209, 15.525], [6.318, 2.316, 13.635], [3.782, 5.667, 13.058], [0.529, 9.465, 16.244], [7.529, 2.332, 14.847], [3.34, 0.917, 18.504], [5.648, 7.23, 14.836], [1.729, 9.026, 19.456], [2.368, 1.14, 14.68], [3.402, 6.997, 11.996], [4.879, 8.218, 16.309], [1.949, 10.375, 15.914], [0.629, 6.411, 16.544], [10.477, 3.887, 14.71], [5.232, 4.461, 17.266], [6.626, 6.819, 11.241], [10.533, 1.714, 16.054], [7.287, 6.61, 14.44], [3.189, 10.031, 19.513]]}, "run_times": ["melt and quench of 2 cells with the learned potential PET-MAD, 64 runs (164 atoms): 2,439 to 7,395 s each on 4 vCPUs (AMD EPYC, Intel Xeon).", "r²SCAN relaxation, 128 runs (164 atoms): 96 to 941 s each on 16 vCPUs (AMD EPYC, Intel Xeon).", "HSE06 single point, 4 runs (164 atoms): 360 to 808 s each on 16 vCPUs (AMD EPYC, Intel Xeon)."]}